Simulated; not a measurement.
{"formula": "Cs2VPoSe2", "space_group": "C2/m", "property": "band gap", "method": {"name": "HSE06, without phonons or spin–orbit coupling, but for the values that name the coupling", "program": "dft", "known_error": "In our tests on 44 magnetic insulators of 3d metals, HSE06 missed the measured gap, mostly an edge of absorption, by 0.7 eV on average, and was usually too wide."}, "notes": ["Whether the gap is direct is judged in the zone of the magnetic cell, which is twice as large as the crystal's primitive cell and folds its bands.", "HSE06 can open a false gap in a magnetic chalcogenide, pnictide or intermetallic compound of V, Cr, Fe, Co or Ni that is really a metal, or make a real gap far too wide: in one of our tests three times the measured one.", "That is with the moments along c, and is only an estimate, since a magnet's band edges may be other states in the two methods.", "The remaining notes are on the crystal's structure and ground state.", "Nearly all the compounds of Po from which the hull is built are copies of like elements' compounds, so a missing competing phase is likelier than usual.", "r²SCAN+rVV10 can choose the wrong magnetic order, or give one to a crystal that really has none."], "caution": "The crystal's structure or ground state is in some doubt; see the notes after the results.", "structure": {"cell": {"a": 14.414, "b": 7.621, "c": 10.514, "beta": 125.01}, "sites": [["Cs", "4i", 0.0732, 0, 0.3535], ["Cs", "4i", 0.269, 0, 0.1553], ["V", "4i", 0.3988, 0, 0.8435], ["Po", "4i", 0.4021, 0, 0.6002], ["Se", "4g", 0, 0.2528, 0], ["Se", "4i", 0.2183, 0, 0.776]], "relaxed_in": "r²SCAN+rVV10", "starting_structure": "a guess, made by putting other elements into another crystal's structure, with its cell estimated from like compounds, by learned potentials and a fit to DFT's volumes"}, "values": {"band_gap_eV": 1.7, "gap_type": "indirect", "least_direct_gap_eV": 1.83, "band_gap_with_spin_orbit_eV": 1.67, "sizes_of_the_largest_moments_within_atomic_spheres_μB": {"V": 0.85}}, "ground_state": {"method": "r²SCAN+rVV10", "program": "dft", "energy_above_hull_meV_per_atom": 60, "band_gap_eV": 0.78, "band_gap_with_spin_orbit_eV": 0.75, "magnetic_order": "antiferromagnetic"}, "notes_on_the_results": {"notes": ["The gap with spin–orbit coupling is HSE06's, less the 0.03 eV that the coupling takes from the gap in r²SCAN+rVV10 on this structure.", "The coupling changes the ground state's gap by at most a third, and on average narrows its direct gaps by under a third of the least one, so the bands are taken not to be inverted by it.", "The remaining notes are on the crystal's structure and ground state.", "The ground state's band edges weren't searched for again with spin–orbit coupling, so its gap with that may be too wide."]}, "run_times": {"this_property": ["HSE06 single point with band energies (24 atoms, 6 k-points, bands at 6 k-points, spin-polarised): 3.4 min on 32 vCPUs (Intel Xeon)."]}}